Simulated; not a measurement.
{"formula": "TiNi9Si2", "space_group": "P4/mmm", "property": "plasma frequency and Fermi velocity", "method": {"name": "r²SCAN", "program": "The DFT code and BoltzTraP2 26.3.1", "known_error": "In our tests on 28 metals, its plasma frequencies missed the measured ones by 13% in the median and were mostly too high, most of all in the magnets Fe and FeSn, at 1.7 and 2.6 times the measured."}, "notes": ["BoltzTraP2 interpolated the bands from 385 irreducible k-points. The sums over the Fermi surface are at 300 K, without spin–orbit coupling. The plasma frequency is Drude's, unscreened. All electrons are taken to have one mean free path λ, which isn't calculated. Correlations that make electrons heavier are left out."], "values": {"plasma_frequency_eV": 2.13, "rms_fermi_velocity_1e5_m_per_s": 2.06, "resistivity_times_mean_free_path_1e-16_ohm_m2": 26.3, "lowest_plasma_frequency_eV": 2.09, "highest_plasma_frequency_eV": 2.15, "resistivity_times_mean_free_path_along_best_axis_1e-16_ohm_m2": 26.2, "resistivity_times_mean_free_path_along_worst_axis_1e-16_ohm_m2": 26.5}, "structure": {"cell": {"a": 3.511, "c": 10.436}, "sites": [["Ti", "1a", 0, 0, 0], ["Ni", "1c", 0.5, 0.5, 0], ["Ni", "2e", 0, 0.5, 0.5], ["Ni", "2h", 0.5, 0.5, 0.3376], ["Ni", "4i", 0, 0.5, 0.1739], ["Si", "2g", 0, 0, 0.336]], "relaxed_in": "r²SCAN", "starting_structure": "a calculated one from the Alexandria database"}, "ground_state": {"method": "r²SCAN", "program": "dft", "energy_above_hull_meV_per_atom": 6, "magnetic_order": "none"}, "notes_on_the_results": {"notes": ["The plasma frequency is 2.15 eV in the ab plane and 2.09 along c, with a root mean square of 2.13. On their own k-mesh, these sums have 0.44 states per eV and atom at the Fermi level.", "The resistivity times λ is 26.2 × 10⁻¹⁶ Ω m² in the ab plane and 26.5 along c, with a harmonic mean of 26.3."]}, "run_times": {"this_property": ["r²SCAN single point with band energies (12 atoms, 384 k-points, bands at 72 k-points): 21 s on 4 vCPUs (AMD EPYC).", "r²SCAN single point with band energies, 4 runs (12 atoms, 384 k-points): from 10 s (bands at 164 k-points) to 18 s (bands at 320 k-points) on 16 vCPUs (AMD EPYC), summing to 57 s.", "BoltzTraP2, band interpolation and Boltzmann transport, 3 runs (12 atoms, 11 bands): from 4 s (72 irreducible k-points) to 4 s (385 irreducible k-points) on 4 vCPUs (Intel Xeon), summing to 12 s.", "Together these used 17 vCPU-minutes."]}}